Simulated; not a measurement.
{"material": "amorphous SiO₂/largely crystalline HfO₂ with an oxide layer of 75% Sn and 25% Al", "family": "dipole layers between amorphous silica and largely crystalline hafnia", "design": {"dopant": "Sn", "codopant": "Al", "share": 25}, "added_cations_1e14_per_cm2": {"Al": 1.81, "Sn": 5.44}, "method": "Learned potentials made this structure. NEP89 quenched the two films, and PET-MAD relaxed them, and then, with every mass set to 25 u, melted the middle of the stack at 5000 K, held it at 3200 K for 4.5 ps, cooled it to 1400 K in 9 ps and then to 100 K, and relaxed it. r²SCAN at 500 eV (PAW, Γ point, dipole correction) then relaxed it for up to 12 steps, towards 0.12 eV/Å. Atoms tagged 0 stayed where the potentials put them, and those tagged 2 moved as one body. The undoped stacks' and crystalline oxides' values were calculated beforehand in the DFT code, with the same PAW files. A threshold shift is the vacuum step of a blank, which is the same stack with a layer of HfO₂, less this stack's.", "check_against_measurements": "This method missed its check: for six elements, differences between mean shifts were 0.32 V off, where 0.25 was allowed and predicting no change gives 0.44. That supports a large change's direction, and not its size. The other quantities are unchecked. Measured with Al alone, in other stacks: +40 mV for each 10¹⁴/cm² (Suarez-Segovia et al., IEEE Electron Device Letters), and +0.12 V for 0.56 nm of its oxide (Zheng et al., IEEE Transactions on Electron Devices, 2022). No measured shift was compared for Sn.", "limits": "There is no silicon channel, gate metal or fixed charge, and the layer was put at the interface by hand. The potentials have no explicit long-range electrostatics. PET-MAD's energies favour large dipoles more than r²SCAN's do, so it probably exaggerates differences between layers. The slab's free faces can set its gap. The melt's height is fixed by an assumed volume for each oxide, which the added thickness mostly repeats.", "note": "This is one small glass. Its step scatters from glass to glass by 0.6 to 1.2 V, depending on the layer, so only the mean of many is a prediction. A state's shares are as the DFT code divides it among the atoms, and another division would give other shares.", "zero_of_the_shifts": "The blank only adds HfO₂ to HfO₂, which should shift nothing, yet its vacuum step lies 0.26 ± 0.05 V from that of the stack with no layer, for an unknown cause. So the zero of these shifts is unsure by about that much, and those from the blank were mostly more negative than the measured ones.", "threshold_shift_of_all_cells_V": {"mean": 0.015, "standard_error": 0.067, "cells": 117, "mean_from_the_stack_with_no_layer": 0.282}, "r2SCAN": {"vacuum_step_hafnia_less_silica_eV": -0.121, "slab_gap_eV": 2.559, "highest_filled_state_shares": {"Si": 0.0, "O": 0.95, "Hf": 0.05, "Sn": 0.0, "Al": 0.0}, "lowest_empty_state_shares": {"Si": 0.02, "O": 0.6, "Hf": 0.05, "Sn": 0.33, "Al": 0.0}, "threshold_shift_V": -1.796, "largest_force_left_eV_per_angstrom": 0.074, "dopants": {"Al": {"effective_coordination_number": 5.31, "oxygen_bond_angstrom": 1.891, "share_of_its_oxygens_on_Si": 0.0, "share_of_its_oxygens_on_Hf": 0.9}, "Sn": {"effective_coordination_number": 4.7, "oxygen_bond_angstrom": 2.018, "share_of_its_oxygens_on_Si": 0.09, "share_of_its_oxygens_on_Hf": 0.77}}, "Si_O_Si_bridges": 47, "oxygens_on_one_Si": 2, "O_O_bonds": 0}, "structure_from_the_learned_potentials": {"cell_angstrom": [10.5, 10.5, 29.0], "elements": "Si Si O O Si O Si O O O O O Si O O O Si O O O O Si O O Si O O O O O Si O O O O O O Si O O Si O O O Si O O O O O O Si O Si O O O Si O Si Si O Si Si Si Si Si O Si O Si O O O O Hf O Hf O O Hf O O Hf Hf Hf O Hf Hf O Hf O O O O O O O O Hf Hf O O O Hf Hf O Hf O O O O O Hf O O Hf Hf O O O Hf O O O O O Hf O O O Hf Hf O O O O Hf Hf Hf O O O O O Sn O O O O Sn O O Sn O Sn O Al O O Al O O Sn O O Sn", "tags": "11101100101010010100111100111001100011101110011100100000011110100000011022212222111112112111122221212221221222112112221111211121112221221121212111111111111111111111111", "positions_angstrom": [[9.703, 7.451, 11.572], [9.83, 4.544, 11.231], [9.469, 7.593, 9.957], [8.092, 8.083, 7.651], [0.194, 2.83, 8.977], [1.595, 7.45, 16.566], [3.524, 4.917, 7.676], [3.116, 3.634, 6.732], [1.918, 9.371, 10.288], [4.098, 6.416, 5.184], [2.657, 9.784, 12.885], [0.769, 2.7, 5.755], [1.812, 8.86, 11.843], [2.774, 8.664, 6.154], [2.64, 6.227, 7.317], [7.656, 1.404, 9.583], [5.498, 5.743, 5.817], [0.152, 4.234, 9.84], [1.29, 6.825, 5.229], [4.812, 10.078, 5.748], [3.94, 0.332, 10.68], [4.453, 4.446, 10.422], [10.301, 5.964, 11.868], [4.102, 3.068, 11.212], [6.309, 0.128, 5.943], [5.06, 5.32, 7.323], [5.348, 8.037, 12.283], [4.362, 5.732, 11.376], [3.38, 4.597, 9.234], [6.863, 2.955, 7.386], [2.055, 2.389, 6.711], [5.16, 1.983, 9.131], [4.205, 8.219, 9.973], [10.346, 6.828, 7.57], [1.585, 2.335, 8.27], [8.13, 5.674, 8.664], [0.759, 0.932, 12.398], [7.398, 0.668, 11.018], [6.079, 1.405, 11.617], [6.619, 6.899, 5.76], [10.089, 1.687, 11.658], [10.321, 1.686, 10.045], [8.267, 7.766, 12.314], [3.594, 10.123, 8.183], [2.75, 7.057, 5.923], [8.224, 4.733, 11.048], [6.707, 6.922, 10.464], [7.052, 9.584, 10.828], [6.418, 1.572, 5.183], [9.166, 7.465, 5.329], [8.684, 0.903, 11.942], [3.431, 10.082, 6.577], [10.021, 4.987, 5.818], [7.791, 7.989, 6.043], [2.642, 0.963, 6.213], [6.151, 4.342, 5.209], [6.517, 0.387, 7.528], [4.148, 7.313, 11.34], [0.265, 8.526, 12.142], [3.41, 9.64, 9.702], [4.788, 1.695, 10.683], [9.66, 3.036, 7.738], [7.235, 5.445, 9.996], [9.029, 7.041, 8.49], [10.364, 6.546, 5.959], [6.956, 3.012, 5.753], [6.589, 1.735, 8.413], [8.534, 3.008, 5.356], [9.867, 3.431, 6.164], [10.006, 3.244, 12.167], [6.885, 8.143, 11.536], [7.341, 9.453, 5.49], [5.964, 7.398, 23.811], [8.356, 9.147, 21.803], [3.156, 0.397, 23.758], [5.621, 3.967, 18.69], [5.635, 2.148, 22.0], [9.773, 0.394, 22.289], [5.963, 0.398, 23.811], [3.106, 9.149, 21.801], [1.877, 1.055, 14.041], [10.254, 3.934, 16.832], [4.224, 3.926, 20.175], [2.835, 9.242, 19.639], [2.942, 2.087, 19.573], [7.107, 9.147, 23.388], [9.044, 6.378, 17.772], [8.306, 2.215, 19.658], [4.522, 7.398, 22.284], [7.002, 3.902, 20.1], [0.264, 7.416, 18.335], [9.382, 0.35, 20.269], [5.607, 6.978, 16.407], [5.635, 5.647, 21.998], [3.106, 2.149, 21.802], [0.714, 0.394, 23.814], [3.106, 5.651, 21.802], [1.174, 9.355, 18.251], [8.404, 3.899, 23.763], [8.24, 5.73, 19.679], [1.859, 5.645, 23.389], [5.963, 3.899, 23.812], [0.384, 9.146, 22.001], [1.751, 7.415, 19.784], [7.109, 5.647, 23.389], [1.859, 2.146, 23.389], [1.619, 0.558, 19.869], [7.108, 2.147, 23.389], [0.714, 3.896, 23.817], [3.154, 3.898, 23.757], [6.295, 9.069, 18.407], [4.242, 7.445, 20.215], [8.356, 2.149, 21.804], [5.474, 7.285, 18.649], [4.083, 5.528, 18.203], [3.156, 7.398, 23.76], [9.771, 7.395, 22.289], [4.523, 3.899, 22.285], [4.261, 0.314, 20.121], [1.693, 3.693, 20.078], [9.315, 9.299, 18.306], [2.644, 5.525, 19.745], [0.384, 5.646, 22.002], [3.837, 0.932, 14.425], [3.647, 8.49, 15.17], [9.609, 7.272, 20.13], [0.383, 2.146, 22.004], [5.391, 0.415, 18.143], [6.732, 5.629, 18.178], [8.107, 8.218, 15.649], [0.715, 7.396, 23.814], [1.86, 9.144, 23.388], [9.772, 3.895, 22.29], [7.379, 2.868, 17.815], [8.405, 7.398, 23.763], [8.405, 0.396, 23.761], [9.998, 1.904, 18.462], [7.932, 9.26, 19.706], [4.523, 0.399, 22.286], [7.612, 10.106, 15.297], [5.634, 9.148, 21.998], [6.988, 0.677, 19.485], [8.356, 5.65, 21.804], [1.402, 2.858, 14.573], [3.377, 0.096, 17.815], [4.538, 9.707, 13.85], [1.102, 5.412, 18.348], [3.056, 5.056, 15.476], [7.033, 7.358, 20.022], [2.687, 7.482, 11.982], [3.57, 6.708, 16.362], [6.486, 9.871, 13.694], [1.144, 10.456, 15.462], [7.592, 6.436, 16.323], [4.653, 2.305, 18.234], [1.67, 3.877, 16.174], [3.704, 8.184, 17.874], [0.434, 3.629, 18.703], [7.747, 4.692, 15.406], [1.956, 2.819, 17.818], [0.058, 0.203, 18.907], [8.639, 1.343, 15.334], [9.55, 4.03, 19.9], [8.569, 3.068, 16.229], [5.973, 4.464, 9.85], [6.137, 0.227, 16.334], [2.35, 9.39, 16.55]]}, "structure_after_r2SCAN": {"cell_angstrom": [10.5, 10.5, 29.0], "elements": "Si Si O O Si O Si O O O O O Si O O O Si O O O O Si O O Si O O O O O Si O O O O O O Si O O Si O O O Si O O O O O O Si O Si O O O Si O Si Si O Si Si Si Si Si O Si O Si O O O O Hf O Hf O O Hf O O Hf Hf Hf O Hf Hf O Hf O O O O O O O O Hf Hf O O O Hf Hf O Hf O O O O O Hf O O Hf Hf O O O Hf O O O O O Hf O O O Hf Hf O O O O Hf Hf Hf O O O O O Sn O O O O Sn O O Sn O Sn O Al O O Al O O Sn O O Sn", "tags": "11101100101010010100111100111001100011101110011100100000011110100000011022212222111112112111122221212221221222112112221111211121112221221121212111111111111111111111111", "positions_angstrom": [[9.73, 7.453, 11.571], [9.844, 4.546, 11.234], [9.483, 7.59, 9.952], [8.092, 8.083, 7.651], [0.196, 2.828, 8.983], [1.959, 7.637, 16.735], [3.524, 4.917, 7.676], [3.116, 3.634, 6.732], [1.947, 9.4, 10.323], [4.098, 6.416, 5.184], [2.697, 9.735, 12.95], [0.769, 2.7, 5.755], [1.846, 8.865, 11.878], [2.774, 8.664, 6.154], [2.64, 6.227, 7.317], [7.675, 1.404, 9.568], [5.498, 5.743, 5.817], [0.153, 4.236, 9.835], [1.29, 6.825, 5.229], [4.812, 10.078, 5.748], [3.984, 0.328, 10.694], [4.468, 4.452, 10.428], [10.32, 5.964, 11.862], [4.128, 3.072, 11.219], [6.309, 0.128, 5.943], [5.06, 5.32, 7.323], [5.377, 8.069, 12.271], [4.398, 5.746, 11.372], [3.394, 4.6, 9.236], [6.863, 2.955, 7.386], [2.055, 2.389, 6.711], [5.171, 1.981, 9.143], [4.229, 8.228, 9.96], [10.346, 6.828, 7.57], [1.585, 2.335, 8.27], [8.13, 5.674, 8.664], [0.809, 0.972, 12.458], [7.442, 0.669, 11.014], [6.127, 1.411, 11.611], [6.619, 6.899, 5.76], [10.136, 1.693, 11.691], [10.358, 1.69, 10.07], [8.294, 7.756, 12.311], [3.594, 10.123, 8.183], [2.75, 7.057, 5.923], [8.238, 4.727, 11.044], [6.723, 6.926, 10.47], [7.093, 9.585, 10.82], [6.418, 1.572, 5.183], [9.166, 7.465, 5.329], [8.728, 0.9, 11.941], [3.431, 10.082, 6.577], [10.021, 4.987, 5.818], [7.791, 7.989, 6.043], [2.642, 0.963, 6.213], [6.151, 4.342, 5.209], [6.517, 0.387, 7.528], [4.172, 7.327, 11.332], [0.288, 8.53, 12.139], [3.43, 9.65, 9.713], [4.82, 1.699, 10.707], [9.66, 3.036, 7.738], [7.245, 5.446, 10.003], [9.029, 7.041, 8.49], [10.364, 6.546, 5.959], [6.956, 3.012, 5.753], [6.589, 1.735, 8.413], [8.534, 3.008, 5.356], [9.867, 3.431, 6.164], [10.029, 3.254, 12.177], [6.92, 8.15, 11.538], [7.341, 9.453, 5.49], [6.33, 7.573, 23.962], [8.723, 9.322, 21.955], [3.523, 0.572, 23.91], [5.989, 4.151, 18.851], [6.001, 2.323, 22.151], [10.14, 0.569, 22.44], [6.33, 0.573, 23.963], [3.473, 9.324, 21.953], [2.07, 1.148, 14.018], [10.624, 4.061, 16.897], [4.583, 4.12, 20.315], [3.2, 9.414, 19.807], [3.318, 2.266, 19.71], [7.474, 9.322, 23.54], [9.381, 6.598, 17.9], [8.69, 2.393, 19.804], [4.888, 7.573, 22.436], [7.37, 4.072, 20.245], [0.613, 7.606, 18.504], [9.75, 0.538, 20.415], [5.919, 7.115, 16.547], [6.001, 5.822, 22.15], [3.472, 2.324, 21.953], [1.081, 0.569, 23.966], [3.472, 5.826, 21.954], [1.548, 9.544, 18.4], [8.771, 4.074, 23.914], [8.603, 5.911, 19.835], [2.226, 5.82, 23.541], [6.33, 4.074, 23.964], [0.751, 9.321, 22.153], [2.122, 7.605, 19.938], [7.475, 5.822, 23.541], [2.226, 2.32, 23.541], [1.999, 0.737, 20.027], [7.475, 2.322, 23.541], [1.08, 4.071, 23.969], [3.521, 4.072, 23.909], [6.689, 9.252, 18.522], [4.618, 7.63, 20.358], [8.722, 2.324, 21.956], [5.839, 7.487, 18.798], [4.393, 5.729, 18.344], [3.522, 7.573, 23.912], [10.138, 7.57, 22.441], [4.889, 4.074, 22.436], [4.641, 0.468, 20.243], [2.054, 3.838, 20.206], [9.697, 9.469, 18.483], [2.979, 5.695, 19.911], [0.75, 5.82, 22.154], [4.059, 1.081, 14.098], [3.966, 8.662, 15.292], [9.979, 7.426, 20.284], [0.75, 2.321, 22.156], [5.748, 0.576, 18.275], [7.083, 5.815, 18.325], [8.357, 8.433, 15.745], [1.082, 7.57, 23.966], [2.227, 9.319, 23.54], [10.138, 4.07, 22.442], [7.762, 3.044, 17.944], [8.771, 7.573, 23.915], [8.772, 0.571, 23.913], [10.395, 2.088, 18.617], [8.297, 9.453, 19.86], [4.89, 0.574, 22.438], [7.784, 10.279, 15.3], [6.001, 9.323, 22.15], [7.366, 0.863, 19.602], [8.722, 5.825, 21.956], [1.753, 2.981, 14.587], [3.728, 0.341, 17.92], [4.682, 9.761, 13.812], [1.404, 5.602, 18.549], [3.346, 5.242, 15.601], [7.398, 7.544, 20.159], [2.7, 7.47, 11.945], [3.886, 6.86, 16.558], [6.636, 9.886, 13.716], [1.549, 10.647, 15.584], [7.921, 6.642, 16.471], [5.058, 2.481, 18.396], [2.025, 3.956, 16.22], [4.079, 8.41, 18.02], [0.802, 3.816, 18.827], [8.12, 4.906, 15.543], [2.349, 3.032, 17.924], [0.44, 0.388, 19.069], [8.845, 1.527, 15.386], [9.912, 4.206, 20.027], [8.89, 3.244, 16.327], [5.985, 4.464, 9.847], [6.361, 0.371, 16.397], [2.722, 9.578, 16.715]]}, "run_times": ["melt and quench of 2 cells with the learned potential PET-MAD, 64 runs (167 atoms): 3,048 to 6,376 s each on 4 vCPUs (AMD EPYC, Intel Xeon).", "r²SCAN relaxation, 128 runs (167 atoms): 121 to 1,069 s each on 16 vCPUs (AMD EPYC, Intel Xeon).", "HSE06 single point, 2 runs (167 atoms): 649 to 962 s each on 16 vCPUs (Intel Xeon)."]}